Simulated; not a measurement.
{"formula": "Sc2Mg2Ag3Zn", "space_group": "P-4m2", "property": "electric field gradients and quadrupole couplings", "method": {"name": "r²SCAN", "program": "dft", "known_error": "In our tests on 74 crystals, 83 quadrupole couplings of various elements lay typically 10% from the measured ones, and within 25% four times in five, though small ones can be far off."}, "notes": ["The gradients are for atoms at rest. Vzz is the tensor's principal value of largest size. A coupling is the size of eQVzz/h, for the isotope's tabulated quadrupole moment Q (Stone, IAEA, INDC(NDS)-0833, 2021). A site's number counts its element's sites in the structure's order."], "caution": "Some of these results are doubtful; see the notes after them.", "values": {"sites": {"Sc": {"Vzz_1e21_V_per_m2": -0.31, "asymmetry": 0.84, "Vzz_axis": "at right angles to c", "isotope": "45Sc", "quadrupole_coupling_size_MHz": 1.65, "highest_NQR_line_MHz": 0.327}, "Mg": {"Vzz_1e21_V_per_m2": 0.11, "asymmetry": 0.95, "isotope": "25Mg", "quadrupole_coupling_size_MHz": 0.526, "highest_NQR_line_MHz": 0.14}, "Ag1": {"Vzz_1e21_V_per_m2": -1.13, "asymmetry": 0.0}, "Ag2": {"Vzz_1e21_V_per_m2": null}, "Ag3": {"Vzz_1e21_V_per_m2": 0.84, "asymmetry": 0.0}, "Zn": {"Vzz_1e21_V_per_m2": -0.02}}}, "structure": {"cell": {"a": 4.712, "c": 6.69}, "sites": [["Sc", "2g", 0, 0.5, 0.2545], ["Mg", "2g", 0, 0.5, 0.7483], ["Ag", "1a", 0, 0, 0], ["Ag", "1b", 0.5, 0.5, 0], ["Ag", "1c", 0.5, 0.5, 0.5], ["Zn", "1d", 0, 0, 0.5]], "relaxed_in": "r²SCAN", "starting_structure": "a calculated one from the Open Quantum Materials Database"}, "ground_state": {"method": "r²SCAN", "program": "dft", "energy_above_hull_meV_per_atom": 9, "magnetic_order": "none"}, "notes_on_the_results": {"notes": ["In 10²¹ V/m², Vzz comes out as −0.12 (asymmetry 0.00) at Ag2. That isn't given as a value, since it changes much with the k-points.", "At Sc, a coarser mesh of k-points changes the gradient by 6%.", "At Mg, Ag1, Ag3 and Zn, a coarser mesh of k-points may change the gradient by up to a quarter, or by 0.04 × 10²¹ V/m² where it is small.", "At Zn the asymmetry comes out as 0.00, and 67Zn's coupling and highest NQR line as 0.063 and 0.019 MHz. Only Vzz is given as a value, and it shows only that the gradient is near zero, since in a metal so small a one may be mostly the k-mesh's noise.", "Where the asymmetry is near 1, Vzz's sign and axis say little."]}, "run_times": {"this_property": ["r²SCAN single point with electric field gradients (8 atoms, 2,592 k-points): 22 s on 16 vCPUs (AMD EPYC).", "r²SCAN single point with electric field gradients (8 atoms, 1,280 k-points): 49 s on 4 vCPUs (AMD EPYC).", "Together these used 9.1 vCPU-minutes."]}}